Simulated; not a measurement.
{"formula": "Cs2CdU3S8", "space_group": "R3m", "property": "effective masses", "method": {"name": "r²SCAN+rVV10 without spin–orbit coupling or phonons, as the bare bands' conductivity masses, averaged over each edge's carriers at 300 K", "program": "The DFT code and BoltzTraP2 26.3.1", "known_error": "We have no test on magnets or on bands as narrow as its holes', whose masses depend strongly on the functional, and whose real carriers often hop as small polarons."}, "notes": ["A carrier's mass is the harmonic mean over directions.", "The distance to the next band is the least at one k-point, among the states within 0.1 eV of the edge.", "A density-of-states mass is that of one band with both spins which would hold as many carriers.", "The moments are held in their order, which a real crystal may have lost at 300 K. Another order, even of nearly the same energy, can halve or double a heavy mass.", "Values are capped at 50 mₑ. A heavier mass is only rough, and the interpolation's noise can make it far too light.", "In reality an actinide's 5f bands are much changed by spin–orbit coupling and by correlation, which are left out, so the figures for any edge that is made of them are only a rough guide.", "Coordinates of k are in the reciprocal axes of the conventional cell.", "The remaining notes are on the crystal's structure and ground state.", "A partly filled 5f shell has several states in r²SCAN, and a calculation can end in one that is up to 0.1 eV per atom above the lowest, with another gap and another ranking of the magnetic orders.", "The ground state's moments on uranium are the spins alone, without the orbital moments that spin–orbit coupling brings. The real moments on uranium, and their order, may be quite different, or they may vanish.", "r²SCAN puts the filled 5f levels of uranium too high and the empty ones too low, so the real gap may be much wider than r²SCAN's.", "r²SCAN+rVV10 can choose the wrong magnetic order, or give one to a crystal that really has none."], "caution": "Some of these results are doubtful; see the notes after them.", "values": {"electron_mass_mₑ": 2.8, "electron_masses_by_direction_mₑ": {"in the ab plane": 1.8, "along c": "over 50"}, "electron_density_of_states_mass_mₑ": 4.5, "effective_density_of_conduction_states_at_300_K_per_cm3": 2.4e+20, "conduction_bottom_at": "near k = (0.33, 0.34, 0.41)", "distance_to_the_next_conduction_band_of_its_spin_eV": 0.03, "distance_to_the_conduction_bottom_of_the_other_spin_eV": 0.86, "hole_mass_mₑ": 21, "hole_masses_by_direction_mₑ": {"in the ab plane": 14, "along c": "over 50"}, "hole_density_of_states_mass_mₑ": 10, "effective_density_of_valence_states_at_300_K_per_cm3": 8.1e+20, "valence_top_at": "near k = (0.33, 0.34, 0.41)", "distance_to_the_next_valence_band_of_its_spin_eV": 0.0, "distance_to_the_valence_top_of_the_other_spin_eV": 1.57}, "structure": {"cell": {"a": 7.996, "c": 25.49}, "sites": [["Cs", "3a", 0, 0, 0], ["Cs", "3a", 0, 0, 0.3482], ["Cd", "3a", 0, 0, 0.5085], ["U", "9b", 0.1654, 0.8346, 0.8321], ["S", "3a", 0, 0, 0.2194], ["S", "3a", 0, 0, 0.7751], ["S", "9b", 0.1631, 0.8369, 0.1097], ["S", "9b", 0.1724, 0.8276, 0.5575]], "relaxed_in": "r²SCAN+rVV10", "starting_structure": "a calculated one from the Alexandria database"}, "ground_state": {"method": "r²SCAN+rVV10", "program": "dft", "energy_above_hull_meV_per_atom": 43, "magnetic_order": "ferromagnetic", "kind_of_order_is_decided_in_this_method": false}, "notes_on_the_results": {"notes": ["Electrons, whose edge lies at a point near k = (0.33, 0.34, 0.41): 1.84 mₑ in the ab plane and 1600 along c, with a harmonic mean of 2.75. Their density-of-states mass, that of one band with both spins which would hold as many carriers as all their valleys do, is 4.49 mₑ. At the edge's own wavevector, the next band of its spin lies 0.27 eV higher. Among the states within 0.1 eV of the edge, that vertical distance falls to about 0.03 eV. The other spin's edge lies about 0.86 eV higher.", "Holes, whose edge lies at a point near k = (0.33, 0.34, 0.41): 14.0 mₑ in the ab plane and 4500 along c, with a harmonic mean of 20.9. Their density-of-states mass, that of one band with both spins which would hold as many carriers as all their valleys do, is 10.2 mₑ. At the edge's own wavevector, the next band of its spin lies 0.24 eV lower. Among the states within 0.1 eV of the edge, that vertical distance falls to zero. The other spin's edge lies about 1.57 eV lower.", "HSE06 puts the conduction bottom at Γ, so the electrons' masses may differ from these.", "HSE06 puts the valence top at Γ, so the holes' masses may differ from these.", "The gap of these bands, 0.37 eV, is well under HSE06's, 2.16, so their edges may be other states than the real ones, or have other shapes.", "The remaining notes are on the crystal's structure and ground state.", "The magnetic order is undecided, since the lowest states are too close to rank with confidence."]}, "run_times": {"this_property": ["r²SCAN+rVV10 single point with band energies, 6 runs (14 atoms, 98 k-points, spin-polarised): from 15 s (bands at 2 k-points) to 4.5 min (bands at 320 k-points) on 16 vCPUs, summing to 10 min.", "BoltzTraP2, band interpolation and Boltzmann transport (14 atoms, 9 bands, 376 irreducible k-points): 5 s on 4 vCPUs (AMD EPYC).", "Together these used 2.7 vCPU-hours."]}}